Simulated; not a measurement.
{"formula": "RbBa2(N3)5", "space_group": "P2/c", "property": "electric field gradients and quadrupole couplings", "method": {"name": "r²SCAN", "program": "dft", "known_error": "In our tests on 74 crystals, 83 quadrupole couplings of various elements lay typically 10% from the measured ones, and within 25% four times in five, though small ones can be far off."}, "notes": ["The gradients are for atoms at rest. Vzz is the tensor's principal value of largest size. A coupling is the size of eQVzz/h, for the isotope's tabulated quadrupole moment Q (Stone, IAEA, INDC(NDS)-0833, 2021). A site's number counts its element's sites in the structure's order.", "The remaining notes are on the crystal's structure and ground state.", "r²SCAN makes azides too stable beside N₂. So an azide can seem stable though the real one would release energy by giving off N₂.", "The gap in r²SCAN is typically 20 to 30% too narrow, by our tests."], "caution": "Some of these results are doubtful; see the notes after them.", "values": {"sites": {"Rb": {"Vzz_1e21_V_per_m2": -3.96, "asymmetry": 0.06, "isotope": "87Rb", "quadrupole_coupling_size_MHz": 12.8, "highest_NQR_line_MHz": 6.4}, "Ba": {"Vzz_1e21_V_per_m2": 3.23, "asymmetry": 1.0, "isotope": "137Ba", "quadrupole_coupling_size_MHz": 18.4, "highest_NQR_line_MHz": 10.6}, "N1": {"Vzz_1e21_V_per_m2": -1.4, "asymmetry": 0.31, "Vzz_axis": "along a (towards a neighbouring N)", "isotope": "14N", "quadrupole_coupling_size_MHz": 0.694, "highest_NQR_line_MHz": 0.574}, "N2": {"Vzz_1e21_V_per_m2": -1.47, "asymmetry": 0.25, "Vzz_axis": "towards a neighbouring N", "isotope": "14N", "quadrupole_coupling_size_MHz": 0.729, "highest_NQR_line_MHz": 0.592}, "N3": {"Vzz_1e21_V_per_m2": -1.27, "asymmetry": 0.49, "Vzz_axis": "along b (towards a neighbouring N)", "isotope": "14N", "quadrupole_coupling_size_MHz": 0.63, "highest_NQR_line_MHz": 0.55}, "N4": {"Vzz_1e21_V_per_m2": 4.2, "asymmetry": 0.19, "Vzz_axis": "along b (towards a neighbouring N)", "isotope": "14N", "quadrupole_coupling_size_MHz": 2.08, "highest_NQR_line_MHz": 1.66}, "N5": {"Vzz_1e21_V_per_m2": 4.23, "asymmetry": 0.21, "Vzz_axis": "along b (towards a neighbouring N)", "isotope": "14N", "quadrupole_coupling_size_MHz": 2.09, "highest_NQR_line_MHz": 1.68}, "N6": {"Vzz_1e21_V_per_m2": 4.69, "asymmetry": 0.03, "Vzz_axis": "towards a neighbouring N", "isotope": "14N", "quadrupole_coupling_size_MHz": 2.32, "highest_NQR_line_MHz": 1.76}, "N7": {"Vzz_1e21_V_per_m2": 4.16, "asymmetry": 0.21, "Vzz_axis": "along a (towards a neighbouring N)", "isotope": "14N", "quadrupole_coupling_size_MHz": 2.05, "highest_NQR_line_MHz": 1.65}, "N8": {"Vzz_1e21_V_per_m2": -1.27, "asymmetry": 0.17, "Vzz_axis": "towards a neighbouring N", "isotope": "14N", "quadrupole_coupling_size_MHz": 0.628, "highest_NQR_line_MHz": 0.498}, "N9": {"Vzz_1e21_V_per_m2": 3.67, "asymmetry": 0.22, "Vzz_axis": "towards a neighbouring N", "isotope": "14N", "quadrupole_coupling_size_MHz": 1.81, "highest_NQR_line_MHz": 1.46}, "N10": {"Vzz_1e21_V_per_m2": 4.05, "asymmetry": 0.07, "Vzz_axis": "towards a neighbouring N", "isotope": "14N", "quadrupole_coupling_size_MHz": 2.0, "highest_NQR_line_MHz": 1.54}}}, "structure": {"cell": {"a": 8.705, "b": 5.642, "c": 14.606, "beta": 126.47}, "sites": [["Rb", "2e", 0, 0.0785, 0.25], ["Ba", "4g", 0.3126, 0.4974, 0.0502], ["N", "2a", 0, 0, 0], ["N", "2d", 0.5, 0, 0], ["N", "2f", 0.5, 0.0046, 0.25], ["N", "2f", 0.5, 0.2122, 0.25], ["N", "2f", 0.5, 0.7968, 0.25], ["N", "4g", 0.0889, 0.4937, 0.1365], ["N", "4g", 0.1336, 0.0037, 0.9985], ["N", "4g", 0.1626, 0.4398, 0.7305], ["N", "4g", 0.2353, 0.3751, 0.8239], ["N", "4g", 0.4277, 0.1733, 0.4468]], "relaxed_in": "r²SCAN", "starting_structure": "a measured one from the Crystallography Open Database"}, "ground_state": {"method": "r²SCAN", "program": "dft", "energy_above_hull_meV_per_atom": 49, "magnetic_order": "none"}, "notes_on_the_results": {"notes": ["By Löwdin's projections, N4's p orbital along the axis of Vzz holds 1.18 electrons, and the two across it 1.33 each on average; N5's p orbital along the axis of Vzz holds 1.18 electrons, and the two across it 1.34 each on average; N6's p orbital along the axis of Vzz holds 1.17 electrons, and the two across it 1.35 each on average. These counts move charge from anions to cations, so they compare only between sites with like neighbours, and to about 0.03 electron. In our tests an imbalance of under 0.2 electron followed the gradient poorly.", "Where the asymmetry is near 1, Vzz's sign and axis say little."]}, "run_times": {"this_property": ["r²SCAN single point with electric field gradients (36 atoms, 80 k-points): 16 s on 16 vCPUs (AMD EPYC).", "r²SCAN single point (36 atoms, 80 k-points): 23 s on 16 vCPUs (AMD EPYC).", "Together these used 10 vCPU-minutes."]}}